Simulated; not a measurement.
{"formula": "Cd3(SeO3)2Cl2", "space_group": "C2/m", "property": "band gap", "method": {"name": "HSE06, without phonons or spin–orbit coupling, but for the values that name the coupling", "program": "dft", "known_error": "In our tests on crystals other than halides to which it gave 4 to 6 eV, HSE06 missed 14 measured band gaps by 0.4 eV on average, nearly always too narrow, and 28 edges of absorption by as much, either way."}, "notes": ["HSE06's band edges were sought on its k-mesh, at points where the ground state's bands lie at or near their edges, and where its own levels pointed to a narrower gap. So a place that symmetry doesn't fix is usually taken from those bands, and is only rough.", "Coordinates of k are in the reciprocal axes of the conventional cell."], "structure": {"cell": {"a": 9.851, "b": 6.902, "c": 7.637, "beta": 119.39}, "sites": [["Cd", "2a", 0, 0, 0], ["Cd", "4i", 0.4718, 0, 0.2271], ["Se", "4i", 0.148, 0, 0.73], ["Cl", "4i", 0.2911, 0, 0.3892], ["O", "4i", 0.3443, 0, 0.8784], ["O", "8j", 0.0861, 0.1796, 0.8298]], "relaxed_in": "r²SCAN", "starting_structure": "a calculated one from the Open Quantum Materials Database"}, "values": {"band_gap_eV": 4.42, "gap_type": "indirect", "valence_top_at": "near k = (0, 0.44, 0.02)", "conduction_bottom_at": "Γ", "least_direct_gap_eV": 4.59, "least_direct_gap_at": "near k = (0.1, 0, −0.09)", "band_gap_with_spin_orbit_eV": 4.42}, "ground_state": {"method": "r²SCAN", "program": "dft", "energy_above_hull_meV_per_atom": 23, "band_gap_eV": 3.5, "magnetic_order": "none"}, "notes_on_the_results": {"notes": ["Spin–orbit coupling doesn't change the gap in r²SCAN on this structure, and so is taken not to change HSE06's."]}, "run_times": {"this_property": ["HSE06 single point with band energies (13 atoms, 3×3×3 k-mesh, bands at 7 k-points): 23 s on 16 vCPUs (Intel Xeon).", "r²SCAN+SOC single point with band energies (13 atoms, 45 k-points, with a search for the band edges over many further k-points): 14 s on 16 vCPUs (Intel Xeon).", "Together these used 9.9 vCPU-minutes.", "Of these, the runs added for a study of the band edges with spin–orbit coupling (methods run: r²SCAN+SOC) used 3.7 vCPU-minutes.", "A calculation may also rest on runs that weren't added for it."]}}